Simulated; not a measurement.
{"formula": "GdTiGe", "space_group": "I4/mmm", "property": "optical response and colour of a metal", "method": {"name": "r²SCAN", "program": "dft", "known_error": "In our tests on 21 metals, its reflectance near 633 nm missed the measured one by 4 percentage points in the median, but by 19 to 28 in copper, TiN and AuAl₂, and in an earlier test by 38 in VN."}, "notes": ["The spectrum is that of independent particles, without local fields or spin–orbit coupling. The free electrons' damping isn't calculated, but taken as 0.1 eV. The transitions between bands are smeared by 0.1 eV, and their lifetimes, which would smooth peaks and dips, are left out.", "A reflectance is a flat surface's at normal incidence, and the colour is that of its mirror reflection in daylight. They and ε are means over polarisations. The film is free-standing and has that mean ε, and the sunlight is AM1.5G. The sphere is far smaller than the wavelength, and a value for a range is a mean over photon energy. The dip is the lowest clear local minimum from 390 to 750 nm, and its place is only rough.", "These are the figures of the magnetic order that is given, and can change much with that order. The plasma energy and colour can be far off if the moments are false. r²SCAN misplaces the f levels of Gd, so the transitions from or to them are unreliable.", "The lowest plasmon is taken as the first energy at which ε₁ rises through zero with an ε₂ under 2, or under 5 if that zero is sharp. The strongest peak of energy loss can lie far higher. Over 8 eV ε₁ often grazes zero, so the plasmon can be many eV wide, and another zero could have counted. Its energy hasn't been tested against measurement.", "The remaining notes are on the crystal's structure and ground state.", "r²SCAN can give a metal moments that are too large, or that the real one lacks, and can choose the wrong order."], "values": {"unscreened_plasma_energy_of_free_electrons_eV": 2.57, "least_unscreened_plasma_energy_over_polarisations_eV": 1.7, "polarisation_of_plasmon_and_onset": "across c", "lowest_plasmon_eV": 15.45, "interband_onset_eV": null, "reflectance_percent": {"450 nm": 40, "550 nm": 48, "633 nm": 48, "650 nm": 49}, "permittivity_at_633_nm": {"ε1": 5.0, "ε2": 18}, "dip_in_reflectance": {"wavelength_nm": 430, "reflectance_percent": 39}, "interband_ε2": {"0.5 eV": 21, "0.75 eV": 20, "1 eV": 20, "1.25 eV": 16, "1.5 eV": 18, "2 eV": 17, "3 eV": 12, "5 eV": 8.1}, "colour_CIELAB": {"L*": 74, "a*": -2, "b*": 7, "C*": 8}, "sunlight_absorbed_by_an_opaque_piece_percent": 53, "daylight_through_a_10_nm_film_percent": 28, "width_of_hyperbolic_range_eV": 0.0, "absorption_of_a_small_sphere_in_water_um2_per_um3": {"400 to 700 nm": 15, "700 to 1350 nm": 5.2}, "mean_interband_ε2_from_800_to_2500_nm": 19}, "structure": {"cell": {"a": 4.073, "c": 15.552}, "sites": [["Gd", "4e", 0, 0, 0.1753], ["Ti", "4c", 0, 0.5, 0], ["Ge", "4e", 0, 0, 0.38]], "relaxed_in": "r²SCAN", "starting_structure": "a measured one from the Crystallography Open Database"}, "ground_state": {"method": "r²SCAN", "program": "dft", "energy_above_hull_meV_per_atom": 0, "magnetic_order": "ferromagnetic"}, "notes_on_the_results": {"notes": ["The free electrons' plasma energy is 2.57 eV (2.9 across c and 1.7 along c). The plasmon is given for light polarised across c, where the crystal conducts best. That polarisation's ε₁ first rises through zero at 0.61 eV, but with an ε₂ of 22 that is too damped to count as a plasmon. The lowest zero that is sharp, or has little loss, is the plasmon at 15.45 eV.", "Up to 8 eV, the mean ε₂ of the transitions between bands has a local peak of 19 at 1.8 eV. For light polarised across c, the ε₂ of the transitions between bands is already over 1 at 0.3 eV, the lowest energy that is looked at, so no onset is given. A clear window, in which it stays under 1 just above the plasmon, is looked for only where the plasmon lies under 5 eV.", "At 633 nm, depending on the polarisation, it reflects 47% across c and 50% along c, a contrast of 3 points.", "The absorption of a small sphere of it in water has no strong, clear peak between 0.5 and 5 eV, but rises to 54 μm² per μm³ by 5 eV. The sphere's plasmon needs ε₁ near −3.5 and a small ε₂.", "From 4.13 eV to 4.57 eV, ε₁ is negative for one polarisation and positive for another, and that is the widest of several such stretches. But to count as hyperbolic it has to be larger in size than ε₂ in both, and no such range is 0.05 eV wide. Within that stretch it comes nearest at 4.28 eV, where ε is −1.8 + 9.1i across c and 2.8 + 10i along c."]}, "run_times": {"this_property": ["r²SCAN single point with independent-particle optics (6 atoms, 800 k-points, 72 empty bands, spin-polarised): 30 min on 4 vCPUs (AMD EPYC)."]}}